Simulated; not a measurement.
{"molecule": "BMe2(OAc)", "what": "The cross section and rate for the ionisation of (acetato)dimethylborane by electrons, with its polarisability, in the gas", "formula": "C4H9BO2", "ligands": {"Me": "methyl", "OAc": "acetato"}, "about": "Each species is calculated as one molecule in vacuum, in its lowest form found. Molecules are chosen to fill series, and some have never been made.", "series": ["The ions of MMe2(OAc), in the gas", "The ions of BMe2X, in the gas"], "method": {"structure": "The lowest form found of the neutral, a singlet, from starts that the learned potential OrbMol-v2 proposed. It was relaxed in ωB97X-D3(BJ), in PySCF.", "cross_section": "The binary-encounter-Bethe (BEB) model of Kim and Rudd (Phys. Rev. A 50, 3954), a formula with no fitted constant, on the binding and kinetic energies of Hartree–Fock orbitals from PySCF 2.15.1. Those are in def2-TZVP. The level with the largest share (100%) of the orbital that ωB97X-D3(BJ)'s ion lacks is moved to ωB97M-V's vertical ionisation energy, as is any that lies above that, and the others keep Hartree–Fock's energies, which are often too deep. The rates depend strongly on those levels, so they're rougher than the peak. It's the total over all the ions that a collision gives, but leaves out excitation followed by autoionisation. Orbitals of like energies are listed together.", "on_G₀W₀'s_levels": "The same sum, on ωB97X-D3(BJ)'s orbitals in that basis, with their binding energies from PySCF's G₀W₀ (density-fitted, by analytic continuation), and with no level moved. Each estimates a band of the photoelectron spectrum, without spin–orbit coupling, though beyond about 20 eV a real band often breaks up into satellites. Levels that DFT puts deeper than 40 eV only keep DFT's energies, and are marked so. A level's make-up is Löwdin's, in the free atoms' orbitals.", "dipole_and_polarisability": "ωB97M-V without its VV10 term, in PySCF, with all electrons in x2c-TZVPPall and diffuse functions. The polarisability is the electronic part alone, from the dipole in small static fields."}, "checks_against_measurements": ["On 13 measured peak cross sections of main-group molecules (etchants, CO2 and halides of Si, Ga, Ge and Sn), BEB on Hartree–Fock's levels is off by a mean of 1.54 Å² (20.6%), and it misses the limits that were set beforehand (20% in values, 50% in their differences, and 85% of those with the right sign). Its mean signed error is -9.8%, and its largest is 3.71 Å². Its differences between related molecules are 38% off, and 10 of the 11 that are clearly not zero have the right sign. On those 13, BEB on G₀W₀'s levels is off by 22.7%, and misses the limits too. On 7 more (alcohols, oxides of nitrogen and C2H2), which are too few to judge, the two are off by 12.5% and 20.6%, or 16.1% and 19.5% with a rough value for SiMe4.", "The rates, and the cross sections away from the peak, aren't checked.", "On 240 measured photoelectron bands up to 20 eV, of 50 small closed-shell molecules with no metal (matched in order), G₀W₀ is off by a mean of 0.24 eV (1.6%) and at most 1.0 eV, which passes the limit of 3% that was set beforehand. On 58 measured first bands of closed shells, many with heavy atoms, G₀W₀ is off by a mean of 0.15 eV (1.3%) and at most 0.5 eV, which passes the limit of 3% that was set beforehand. Radicals' aren't checked.", "On 16 measured polarisabilities (of hydrides, halides, three metallocenes and OsO4), ωB97M-V is off by a mean of 0.31 Å³ (3.6%), which passes the limit of 6% that was set beforehand, as do its trends. It had no case like this one, so this counts as unchecked."], "vertical_ionisation_energy_eV": {"ωB97M-V": 10.66, "PBE0-D3(BJ)": 10.43, "r²SCAN-D4": 10.25, "B2GP-PLYP-D3(BJ)": 10.67, "CCSD(T)": 10.83}, "Hartree–Fock_orbitals_[binding_eV,kinetic_eV,electrons]": [[11.8, 34.8, 2, "moved to the ionisation energy"], [12.7, 43.0, 2], [13.2, 55.3, 2], [13.7, 53.2, 2], [13.9, 29.1, 2], [14.2, 33.8, 2], [14.8, 40.8, 2], [15.0, 27.3, 2], [16.1, 31.3, 4], [16.5, 40.6, 2], [18.6, 39.3, 2], [19.5, 53.1, 2], [20.0, 54.2, 2], [21.7, 56.2, 2], [24.7, 33.6, 2], [25.7, 33.6, 2], [28.6, 38.4, 2], [36.8, 78.0, 2], [41.1, 65.2, 2], [207.4, 296.8, 2], [305.0, 435.8, 6], [310.6, 436.1, 2], [560.3, 794.4, 4]], "BEB_cross_section_Å²": {"12 eV": 0.146, "15 eV": 0.885, "20 eV": 3.62, "30 eV": 8.31, "50 eV": 12.7, "70 eV": 13.9, "100 eV": 13.9, "200 eV": 11.4, "500 eV": 6.87, "1000 eV": 4.21}, "its_peak": {"eV": 84, "Å²": 14.0}, "BEB_rate_coefficient_for_Maxwellian_electrons_m³_per_s": {"kT = 2 eV": {"value": 1.4e-16, "with_the_methods'_highest_and_lowest_ionisation_energies": [1.3e-16, 1.6e-16]}, "kT = 3 eV": {"value": 1.5e-15, "with_the_methods'_highest_and_lowest_ionisation_energies": [1.5e-15, 1.7e-15]}, "kT = 5 eV": {"value": 1.3e-14, "with_the_methods'_highest_and_lowest_ionisation_energies": [1.3e-14, 1.3e-14]}, "kT = 10 eV": {"value": 8e-14, "with_the_methods'_highest_and_lowest_ionisation_energies": [8e-14, 8.2e-14]}}, "on_G₀W₀'s_levels": {"G₀W₀_levels_[binding_eV,kinetic_eV,electrons,make-up]": [[11.0, 35.3, 2, "63% C 2p"], [11.8, 45.0, 2, "46% C 2p, 27% O 2p"], [12.0, 61.9, 2, "88% O 2p"], [12.3, 63.2, 2, "83% O 2p"], [13.3, 30.3, 4, "54% C 2p, 35% H 1s"], [13.9, 34.7, 2, "46% C 2p, 29% H 1s"], [14.2, 27.6, 2, "56% C 2p, 29% H 1s"], [15.1, 32.1, 4, "51% C 2p, 32% H 1s"], [15.2, 41.7, 2, "54% C 2p"], [17.0, 38.0, 2, "47% C 2p, 38% O 2p"], [17.6, 52.2, 2, "54% O 2p, 22% C 2p"], [17.6, 60.0, 2, "60% O 2p"], [19.5, 52.3, 2, "31% O 2p, 21% C 2s"], [21.8, 34.4, 2, "49% C 2s, 33% H 1s"], [22.7, 34.3, 2, "48% C 2s, 32% H 1s"], [25.2, 39.0, 2, "49% C 2s, 22% H 1s"], [31.0, 79.4, 2, "68% O 2s, 24% C 2p"], [35.0, 65.4, 2, "49% O 2s, 21% C 2s"], [186.9, 296.3, 2, "99% B 1s", "DFT's"], [279.1, 435.4, 6, "99% C 1s", "DFT's"], [284.0, 435.5, 2, "99% C 1s", "DFT's"], [523.8, 793.8, 4, "100% O 1s", "DFT's"]], "BEB_cross_section_Å²": {"12 eV": 0.116, "15 eV": 1.3, "20 eV": 4.64, "30 eV": 9.92, "50 eV": 14.5, "70 eV": 15.7, "100 eV": 15.6, "200 eV": 12.7, "500 eV": 7.57, "1000 eV": 4.63}, "its_peak": {"eV": 80, "Å²": 15.8}, "BEB_rate_coefficient_for_Maxwellian_electrons_m³_per_s": {"kT = 2 eV": 1.9e-16, "kT = 3 eV": 2e-15, "kT = 5 eV": 1.6e-14, "kT = 10 eV": 9.6e-14}, "agreement": "Its first level, at 11.01 eV, is 3% above ωB97M-V's vertical ionisation energy. Its peak is 13% above that on Hartree–Fock's levels, and its rate at kT = 3 eV is 30% above theirs."}, "in_ωB97M-V": {"dipole_moment_D": 2.85, "mean_polarisability_Å³": 10.4}, "atoms_in_ωB97X-D3(BJ)_Å": "B 0.000 0.000 0.000; C -0.613 1.027 1.034; H -0.718 0.560 2.027; H 0.000 1.936 1.154; H -1.621 1.341 0.717; C -0.707 -1.375 -0.332; H -0.818 -1.983 0.581; H -0.155 -1.977 -1.072; H -1.721 -1.203 -0.730; O 1.605 -0.179 0.202; C 1.697 0.442 -0.906; C 2.976 0.741 -1.609; O 0.539 0.742 -1.344; H 3.791 0.849 -0.882; H 3.210 -0.104 -2.275; H 2.869 1.647 -2.220", "run_times": ["ωB97X-D3(BJ) relaxations of a neutral species, with its vibrations, and its single points in four functionals and with spin–orbit coupling, and its ions at that structure, its Hartree–Fock orbitals and its dipole in small fields, in PySCF (16 atoms): 511 s on 8 vCPUs (AMD EPYC).", "ωB97X-D3(BJ) single points of a neutral and its cation, with the neutral's Hartree–Fock orbitals and G0W0 levels, in PySCF (16 atoms): 48 s on 4 vCPUs (Intel Xeon)."]}